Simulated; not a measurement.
{"formula": "C17H15ClO2S", "space_group": "P-1", "property": "electric field gradients and quadrupole couplings", "method": {"name": "r²SCAN+rVV10", "program": "dft", "known_error": "In our tests on 74 crystals, 83 quadrupole couplings of various elements lay typically 10% from the measured ones, and within 25% four times in five, though small ones can be far off."}, "notes": ["The gradients are for atoms at rest. Vzz is the tensor's principal value of largest size. A coupling is the size of eQVzz/h, for the isotope's tabulated quadrupole moment Q (Stone, IAEA, INDC(NDS)-0833, 2021). A site's number counts its element's sites in the structure's order.", "Our tests had no ²H. Where water or a CH₃, NH₃ or NH₄ group turns, a measured coupling is an average, and can be far smaller.", "The remaining notes are on the crystal's structure and ground state.", "In a crystal of molecules, the gap in r²SCAN+rVV10 was typically 35 to 45% narrower than by G₀W₀ in our tests."], "caution": "Some of these results are doubtful; see the notes after them.", "values": {"sites": {"C1": {"Vzz_1e21_V_per_m2": 2.37, "asymmetry": 0.3}, "C2": {"Vzz_1e21_V_per_m2": 1.11, "asymmetry": 0.68}, "C3": {"Vzz_1e21_V_per_m2": -3.36, "asymmetry": 0.93}, "C4": {"Vzz_1e21_V_per_m2": -3.53, "asymmetry": 0.58}, "C5": {"Vzz_1e21_V_per_m2": -2.23, "asymmetry": 0.56}, "C6": {"Vzz_1e21_V_per_m2": 2.02, "asymmetry": 0.65}, "C7": {"Vzz_1e21_V_per_m2": 0.87, "asymmetry": 0.58}, "C8": {"Vzz_1e21_V_per_m2": 2.84, "asymmetry": 0.08}, "C9": {"Vzz_1e21_V_per_m2": -3.79, "asymmetry": 0.29}, "C10": {"Vzz_1e21_V_per_m2": 2.41, "asymmetry": 0.19}, "C11": {"Vzz_1e21_V_per_m2": 1.99, "asymmetry": 0.25}, "C12": {"Vzz_1e21_V_per_m2": 2.45, "asymmetry": 0.2}, "C13": {"Vzz_1e21_V_per_m2": 3.2, "asymmetry": 0.31}, "C14": {"Vzz_1e21_V_per_m2": 2.02, "asymmetry": 0.22}, "C15": {"Vzz_1e21_V_per_m2": 2.66, "asymmetry": 0.28}, "C16": {"Vzz_1e21_V_per_m2": 1.21, "asymmetry": 0.18}, "C17": {"Vzz_1e21_V_per_m2": 0.64, "asymmetry": 0.48}, "H1": {"Vzz_1e21_V_per_m2": 2.79, "asymmetry": 0.04, "isotope": "2H", "quadrupole_coupling_size_MHz": 0.192, "highest_NQR_line_MHz": 0.146}, "H2": {"Vzz_1e21_V_per_m2": 2.78, "asymmetry": 0.02, "isotope": "2H", "quadrupole_coupling_size_MHz": 0.192, "highest_NQR_line_MHz": 0.145}, "H3": {"Vzz_1e21_V_per_m2": 2.88, "asymmetry": 0.08, "isotope": "2H", "quadrupole_coupling_size_MHz": 0.199, "highest_NQR_line_MHz": 0.154}, "H4": {"Vzz_1e21_V_per_m2": 2.78, "asymmetry": 0.08, "isotope": "2H", "quadrupole_coupling_size_MHz": 0.192, "highest_NQR_line_MHz": 0.148}, "H5": {"Vzz_1e21_V_per_m2": 2.89, "asymmetry": 0.06, "isotope": "2H", "quadrupole_coupling_size_MHz": 0.2, "highest_NQR_line_MHz": 0.153}, "H6": {"Vzz_1e21_V_per_m2": 2.8, "asymmetry": 0.05, "isotope": "2H", "quadrupole_coupling_size_MHz": 0.194, "highest_NQR_line_MHz": 0.148}, "H7": {"Vzz_1e21_V_per_m2": 2.79, "asymmetry": 0.03, "isotope": "2H", "quadrupole_coupling_size_MHz": 0.193, "highest_NQR_line_MHz": 0.146}, "H8": {"Vzz_1e21_V_per_m2": 2.79, "asymmetry": 0.03, "isotope": "2H", "quadrupole_coupling_size_MHz": 0.193, "highest_NQR_line_MHz": 0.146}, "H9": {"Vzz_1e21_V_per_m2": 2.87, "asymmetry": 0.07, "isotope": "2H", "quadrupole_coupling_size_MHz": 0.199, "highest_NQR_line_MHz": 0.152}, "H10": {"Vzz_1e21_V_per_m2": 2.78, "asymmetry": 0.05, "isotope": "2H", "quadrupole_coupling_size_MHz": 0.192, "highest_NQR_line_MHz": 0.147}, "H11": {"Vzz_1e21_V_per_m2": 2.77, "asymmetry": 0.05, "isotope": "2H", "quadrupole_coupling_size_MHz": 0.191, "highest_NQR_line_MHz": 0.146}, "H12": {"Vzz_1e21_V_per_m2": 2.96, "asymmetry": 0.07, "isotope": "2H", "quadrupole_coupling_size_MHz": 0.204, "highest_NQR_line_MHz": 0.157}, "H13": {"Vzz_1e21_V_per_m2": 2.85, "asymmetry": 0.03, "isotope": "2H", "quadrupole_coupling_size_MHz": 0.197, "highest_NQR_line_MHz": 0.149}, "H14": {"Vzz_1e21_V_per_m2": 2.75, "asymmetry": 0.05, "isotope": "2H", "quadrupole_coupling_size_MHz": 0.19, "highest_NQR_line_MHz": 0.145}, "H15": {"Vzz_1e21_V_per_m2": 2.79, "asymmetry": 0.02, "isotope": "2H", "quadrupole_coupling_size_MHz": 0.193, "highest_NQR_line_MHz": 0.146}, "O1": {"Vzz_1e21_V_per_m2": 14.2, "asymmetry": 0.3, "isotope": "17O", "quadrupole_coupling_size_MHz": 8.8, "highest_NQR_line_MHz": 2.6}, "O2": {"Vzz_1e21_V_per_m2": 16.4, "asymmetry": 0.27, "isotope": "17O", "quadrupole_coupling_size_MHz": 10.2, "highest_NQR_line_MHz": 3.0}, "S": {"Vzz_1e21_V_per_m2": -19.5, "asymmetry": 0.16, "isotope": "33S", "quadrupole_coupling_size_MHz": 32.8, "highest_NQR_line_MHz": 16.4}, "Cl": {"Vzz_1e21_V_per_m2": 35.0, "asymmetry": 0.11, "Vzz_axis": "towards a neighbouring C", "isotope": "35Cl", "quadrupole_coupling_size_MHz": 69.1, "highest_NQR_line_MHz": 34.6}}}, "structure": {"cell": {"a": 5.973, "b": 9.916, "c": 12.549, "alpha": 83.95, "beta": 80.02, "gamma": 84.72}, "sites": [["C", "2i", -0.0094, 0.2756, 0.495], ["C", "2i", 0.0026, 0.0591, 0.2819], ["C", "2i", 0.0412, 0.817, 0.5752], ["C", "2i", 0.038, 0.6468, 0.0718], ["C", "2i", 0.0489, 0.1317, 0.0696], ["C", "2i", 0.1013, 0.1632, 0.3263], ["C", "2i", 0.1707, 0.7059, 0.4014], ["C", "2i", 0.1749, 0.815, 0.9303], ["C", "2i", 0.1857, 0.977, 0.6458], ["C", "2i", 0.1842, 0.2968, 0.925], ["C", "2i", 0.1836, 0.3485, 0.4612], ["C", "2i", 0.2189, 0.7019, 1.0005], ["C", "2i", 0.2281, 0.1845, 0.9968], ["C", "2i", 0.2923, 0.2376, 0.2952], ["C", "2i", 0.3349, 0.3304, 0.3638], ["C", "2i", 0.3555, 0.0752, 0.646], ["C", "2i", 0.4601, 0.5884, 0.6685], ["H", "2i", 0.1141, 0.6315, 0.3558], ["H", "2i", 0.1882, 0.8017, 0.3501], ["H", "2i", 0.2181, 0.4217, 0.5138], ["H", "2i", 0.3138, 0.8629, 0.8765], ["H", "2i", 0.3217, 0.3394, 0.867], ["H", "2i", 0.2978, 0.142, 0.7106], ["H", "2i", 0.3418, 0.6711, 0.4177], ["H", "2i", 0.322, 0.6442, 0.7186], ["H", "2i", 0.3913, 0.6571, 1.0006], ["H", "2i", 0.3992, 0.1365, 0.9938], ["H", "2i", 0.3854, 0.135, 0.5675], ["H", "2i", 0.4058, 0.2236, 0.2194], ["H", "2i", 0.3954, 0.5623, 0.5977], ["H", "2i", 0.5178, 0.0227, 0.6607], ["H", "2i", 0.5016, 0.4932, 0.716], ["O", "2i", 0.2162, 0.9017, 0.5585], ["O", "2i", 0.3582, 0.9615, 0.1502], ["S", "2i", 0.1045, 0.984, 0.1604], ["Cl", "2i", 0.0949, 0.5054, 0.1599]], "relaxed_in": "r²SCAN+rVV10", "starting_structure": "a measured one from the Crystallography Open Database"}, "ground_state": {"method": "r²SCAN+rVV10", "program": "dft", "energy_above_hull_meV_per_atom": 207, "magnetic_order": "none"}, "notes_on_the_results": {"notes": ["By Löwdin's projections, Cl's p orbital along the axis of Vzz holds 1.27 electrons, and the two across it 1.94 each on average. These counts move charge from anions to cations, so they compare only between sites with like neighbours, and to about 0.03 electron. In our tests such counts followed large changes of a gradient, but not always those of about 10%.", "Where the asymmetry is near 1, Vzz's sign and axis say little."]}, "run_times": {"this_property": ["r²SCAN+rVV10 single point with electric field gradients (72 atoms, 63 k-points): 44 s on 16 vCPUs (Intel Xeon).", "r²SCAN+rVV10 single point (72 atoms, 63 k-points): 86 s on 16 vCPUs (Intel Xeon).", "Together these used 35 vCPU-minutes."]}}